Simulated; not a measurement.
{"formula": "C14H12Br2HgN2O4", "space_group": "C2/c", "property": "spin–orbit splittings at the band edges", "method": {"name": "r²SCAN with spin–orbit coupling", "program": "dft", "known_error": "In our tests on 11 semiconductors with no atom heavier than tellurium, r²SCAN's split-off energies were typically 5% under the measured ones (in Carrier and Wei, arXiv:cond-mat/0403409), while its gaps are usually too narrow, and its spin splittings have had only one test against measurement (Sakano et al., arXiv:1205.3005)."}, "notes": ["The bands, and so the gap, were made self-consistent with spin–orbit coupling, with no atom moved.", "The crystal has an inversion, which with time reversal keeps every level twofold, so no band's spins are split.", "Coordinates of k are in the reciprocal axes of the conventional cell.", "The remaining notes are on the crystal's structure and ground state.", "The gap in r²SCAN+rVV10 is typically 20 to 30% too narrow, by our tests."], "structure": {"cell": {"a": 22.808, "b": 4.679, "c": 15.395, "beta": 104.53}, "sites": [["N", "8f", 0.072, 0.2194, 0.2065], ["H", "8f", 0.0234, 0.2018, 0.0744], ["H", "8f", 0.0883, 0.1772, 0.5324], ["H", "8f", 0.1255, 0.2166, 0.3361], ["H", "8f", 0.1757, 0.3683, 0.6531], ["H", "8f", 0.1994, 0.2435, 0.0494], ["H", "8f", 0.2169, 0.462, 0.486], ["Hg", "4e", 0, 0.5368, 0.25], ["C", "8f", 0.0619, 0.114, 0.1233], ["C", "8f", 0.0983, 0.0962, 0.6004], ["C", "8f", 0.1191, 0.1241, 0.2698], ["C", "8f", 0.1463, 0.2015, 0.6665], ["C", "8f", 0.1573, 0.0878, 0.7527], ["C", "8f", 0.2071, 0.2055, 0.8243], ["C", "8f", 0.2351, 0.352, 0.0264], ["O", "8f", 0.2195, 0.0402, 0.8984], ["O", "8f", 0.2331, 0.4268, 0.8178], ["Br", "8f", 0.0645, 0.3445, 0.9045]], "relaxed_in": "r²SCAN+rVV10", "starting_structure": "a measured one from the Crystallography Open Database"}, "values": {"r²SCAN_gap_without_the_coupling_eV": 3.44, "r²SCAN_gap_with_the_coupling_eV": 3.39, "valence_top_at": "near k = (0.67, 0, −0.58)", "conduction_bottom_at": "zone-boundary point k = (1, 0, 0)", "valence_spin_splitting_meV": 0, "valence_spin_splitting_coefficient_α_eV_Å": 0, "conduction_spin_splitting_meV": 0, "conduction_spin_splitting_coefficient_α_eV_Å": 0}, "ground_state": {"method": "r²SCAN+rVV10", "program": "dft", "energy_above_hull_meV_per_atom": 248, "magnetic_order": "none"}, "notes_on_the_results": {"notes": ["Without the coupling, neither edge is a threefold level that lies clear of the other bands, so no split-off energy is given."]}, "run_times": {"this_property": ["r²SCAN single point, 2 runs (70 atoms): 12 s (15 k-points) and 21 s (60 k-points) on 16 vCPUs (AMD EPYC).", "r²SCAN single point with band energies, 3 runs (70 atoms, 15 k-points): from 20 s (bands at 28 k-points) to 39 s (bands at 60 k-points) on 16 vCPUs (AMD EPYC), summing to 79 s.", "r²SCAN+SOC single point with band energies (70 atoms, 15 k-points, with a search for the band edges over many further k-points): 44 s on 16 vCPUs (AMD EPYC).", "Together these used 42 vCPU-minutes."]}}